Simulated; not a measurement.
{"formula": "SnNb2O6", "space_group": "C2/c", "property": "Mössbauer parameters", "of": {"nucleus": "119Sn"}, "method": {"name": "r²SCAN", "program": "dft", "known_error": "In our tests its isomer shifts missed 27 measured ones by 0.12 mm/s on average, and its splittings were typically a quarter off, and too large for tin(II)."}, "notes": ["The parameters are for atoms at rest. The splitting has the sign of eQVzz, for the excited nucleus's tabulated quadrupole moment Q of −132 mb (Stone, IAEA, INDC(NDS)-0833, 2021).", "The isomer shift is against CaSnO₃ or SnO₂, from the density at the nucleus by a straight line that is fitted to measured shifts. How well it ranks similar crystals hasn't been tested.", "Spin–orbit coupling is left out, which can move the gradients at and beside Sn. In our tests it moved some heavy elements' by next to nothing, and Bi's in Bi₂Se₃ by over half.", "The remaining notes are on the crystal's structure and ground state.", "The gap in r²SCAN is typically 20 to 30% too narrow, by our tests."], "structure": {"cell": {"a": 17.168, "b": 4.892, "c": 5.586, "beta": 91.39}, "sites": [["Sn", "4e", 0, 0.2273, 0.25], ["Nb", "8f", 0.1699, 0.2407, 0.6749], ["O", "8f", 0.0729, 0.0804, 0.5929], ["O", "8f", 0.1435, 0.4602, 0.9269], ["O", "8f", 0.2191, 0.0609, 0.3508]], "relaxed_in": "r²SCAN", "starting_structure": "a measured one from the Crystallography Open Database"}, "values": {"sites": {"Sn": {"isomer_shift_mm_per_s": 3.41, "quadrupole_splitting_mm_per_s": 1.66, "Vzz_1e21_V_per_m2": -19.8, "asymmetry": 0.23, "Vzz_axis": "along b"}}}, "ground_state": {"method": "r²SCAN", "program": "dft", "energy_above_hull_meV_per_atom": 0, "magnetic_order": "none"}, "notes_on_the_results": {"notes": ["By Löwdin's projections, Sn's valence shell holds 1.71 s and 1.30 p electrons, of which the p orbital along the axis of Vzz holds 0.58 electrons, and the two across it 0.36 each on average. These counts move charge from anions to cations, so they compare only between sites with like neighbours, and to about 0.03 electron. They can explain a change of tens of percent in a gradient, but no smaller one. In a few test crystals an s electron was worth about +3.6 mm/s of shift, and a p electron −0.4."]}, "run_times": {"this_property": ["r²SCAN single point with electric field gradients (18 atoms, 196 k-points): 16 s on 16 vCPUs (Intel Xeon).", "r²SCAN single point (18 atoms, 196 k-points): 12 s on 16 vCPUs (Intel Xeon).", "Together these used 7.5 vCPU-minutes."]}}